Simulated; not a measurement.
{"title": "First ligand exchange, on hydroxylated monoclinic HfO₂(001), with 7.6 bridging OH per nm²: AlCl₃ monomer binds at O–H and loses Cl as HCl", "sort": "first ligand exchange", "process": "Steps of this sort occur in a precursor's half-cycle of atomic layer deposition. These molecules and this surface are one of many combinations that were calculated for comparison, and need not be a working process.", "equation": "O–H* + AlCl₃ → O–AlCl₂* + HCl", "notation": "A star marks what is bound to the surface. AlCl₃ arrives as a monomer. Such compounds can form dimers or chains, and the energies leave out what it takes to part those.", "surface": "hydroxylated monoclinic HfO₂(001), with 7.6 bridging OH per nm²", "molecules": ["AlCl₃, aluminium trichloride", "HCl, hydrogen chloride"], "series": [{"series": "on several surfaces: AlCl₃ monomer binds at X–H and loses Cl as HCl", "what_changes": "the surface", "here": "hydroxylated monoclinic HfO₂(001), with 7.6 bridging OH per nm²"}, {"series": "on hydroxylated monoclinic HfO₂(001), with 7.6 bridging OH per nm²: MCl₃ binds at O–H and loses Cl as HCl", "what_changes": "the central atom M", "here": "Al (monomer)"}, {"series": "on hydroxylated monoclinic HfO₂(001), with 7.6 bridging OH per nm²: AlL₃ binds at O–H and loses L as HL", "what_changes": "the ligand L", "here": "Cl (monomer)"}, {"series": "on hydroxylated monoclinic HfO₂(001), with 7.6 bridging OH per nm²: AlCl₃ monomer loses one Cl after another, the first as it arrives from the gas", "what_changes": "the number of ligands already lost", "here": 0}], "method": {"slab": "The slab was cut from the bulk crystal, with 4 trilayers, of which the lowest is held. Water was split on it, at places that were sought with the learned potential PET-MAD and ranked in r²SCAN+rVV10. Its back has the same ending, which is held too. The cell has r²SCAN+rVV10's own lattice constants. For this record DFT relaxed all but the 36 held atoms of the slab's 120 (Hf₃₂H₁₆O₇₂), in a periodic cell of 10.18 by 10.37 Å at 90° (1.06 nm²) that is 27.5 Å high.", "dft": "Plane-wave PAW DFT in our DFT code, with a cutoff of 540 eV (around which the plane waves fade out), the Γ point alone, Gaussian smearing of 0.01 eV and a dipole correction. Each gas is one molecule in a box, at the same cutoff. Structures were converged on r²SCAN+rVV10's own forces, to 0.03 eV/Å unless a doubt says otherwise, by our optimiser, in which a learned potential only chooses the next point. Each energy is then a single point with a search for lower electronic states, magnetic ones included. The values in HSE06-D3(BJ), rev-vdW-DF2, RPBE and ωB97M-V are such single points on r²SCAN+rVV10's structures, and not those methods' own minima or saddles. RPBE has no dispersion term, so can put a state that dispersion binds, as it does a large adsorbed molecule, far too high.", "search": "Paths were searched with the potential PET-MAD (PET-MAD-S 1.6, learned from r²SCAN without spin), with D3(BJ) added. From 28 choices of reacting atoms it relaxed 207 poses with the bonds half made, tried to climb from 35 of them to saddles, and drove the bonds from 20 other starts, and found 13 paths, repeats included. The choices were of these sorts: at an OH bonded to two Hf, with that group's own hydrogen; at an OH bonded to two Hf, with the proton of a neighbour, an OH bonded to two Hf; at an O atom bonded to two Hf, with the proton of a neighbour, an OH bonded to two Hf; at an OH bonded to two Hf, with that group's own hydrogen, from a start that also touches an OH bonded to two Hf; at an OH bonded to two Hf, with that group's own hydrogen, from a start that also touches an O atom bonded to two Hf. A second learned potential made 165 further searches for saddles and relaxed 200 poses of the adsorbed gas. The path that is given began as the second potential's proposal. 6 of the lowest paths were then tried in DFT. The record gives one that runs downhill from the gas if there is one, and otherwise the lowest, preferring those without side reactions. Each saddle has a negative curvature in DFT, and was followed down on both sides. A lower path, or another reaction altogether, may exist. Any barrier between the gas and the path's start wasn't searched for in DFT.", "zero_point_terms": "They are harmonic, from the vibrations of 11 atoms at and around the reacting bonds, with all the others held. Each is for r²SCAN+rVV10's own states, and needn't suit a method whose value is between others. ", "warnings": "The optimiser's points go through the program's interface for dynamics, which can warn of a trajectory's energy whenever the search jumps to an unrelated structure. A real change of electronic state at a given structure shows against its single point, and is then listed as a doubt."}, "known_errors": ["This sort of step missed our check against measurements. Against 4 measured apparent activation energies, of silanes with silica's OH and of water with Al–CH₃, with zero-point terms added, r²SCAN+rVV10 was off by 0.27 eV on average (31% of their mean size), and too low in 2. On the same structures the error was 0.26 eV (30%) in HSE06-D3(BJ), 0.28 eV (33%) in rev-vdW-DF2, 0.48 eV (56%) in RPBE. Of 5 differences over 0.3 eV between those cases, r²SCAN+rVV10 had the right sign in 3, and was off by 0.45 eV (55%) on average. One reference was measured in supercritical CO₂, and one is our slope through two measured rates. No barrier of a metal precursor, or on a nitride, was checked. As a rough test of energies, one molecule's ligand exchanges in r²SCAN+rVV10 released this share of a whole cycle's measured heat, which includes the film's condensation: 72% for Al₂O₃.", "In 97 random steps of this kind, searched with one potential, a second search with twice the tries found a path more than 0.1 eV lower, or one with no barrier, in 16, where barriers averaged 0.9 eV. Three slower ones hadn't ended, and neither search can find a mechanism that wasn't among its routes.", "On our structures, mostly of non-metals, VASP's single points repeated 133 of r²SCAN+rVV10's barriers to 0.008 eV on average (1% of their mean size), and 159 reaction energies to 0.012 eV (1%). A finer k-mesh moved such values by under 0.01 eV on average (under 1%), and by 0.17 eV at most.", "Energies are electronic ones, extrapolated to no smearing, with no zero-point, thermal or entropy terms and no spin–orbit coupling. They hold for this slab and coverage, and the slab's size wasn't varied for this case."], "reacting_bonds": {"site_and_mechanism": "at an OH bonded to two Hf, with the proton of a neighbour, an OH bonded to two Hf", "bonds_to_form": ["H110–Cl123", "Al121–O113"], "bonds_to_break": ["O103–H110"], "pairs_that_the_search_drew_together": ["H118–O103"], "bonds_free_to_break_or_stay": ["Al121–Cl123", "O113–H118"]}, "outcome": "Two saddles were found on the path.", "values": [{"quantity": "barrier", "definition": "The energy of saddle 2 less that of the adsorbed complex. It's the path's largest rise from a minimum to a later saddle. The path itself starts 0.36 eV above the latter, and no barrier between those two was calculated.", "eV": {"r²SCAN+rVV10": 0.95, "HSE06-D3(BJ)": 0.99, "rev-vdW-DF2": 0.86, "RPBE": 0.89, "ωB97M-V": 1.09}, "agreement": "The slab's 4 methods with dispersion span 0.23 eV, or 24% of r²SCAN+rVV10's value.", "zero_point_term_to_add_eV": {"r²SCAN+rVV10": -0.1}}, {"quantity": "saddle's energy from the gas", "definition": "The energy of saddle 2 less that of the reactants apart. It's negative where the saddle lies below the gas's level.", "eV": {"r²SCAN+rVV10": -1.98, "HSE06-D3(BJ)": -2.11, "rev-vdW-DF2": -1.66, "RPBE": -0.27, "ωB97M-V": -1.93}, "agreement": "The slab's 4 methods with dispersion agree on the sign, and span 0.45 eV, or 23% of r²SCAN+rVV10's value. RPBE, without dispersion, has the same sign as r²SCAN+rVV10.", "zero_point_term_to_add_eV": {"r²SCAN+rVV10": -0.07}}, {"quantity": "reverse barrier, out of an earlier well", "definition": "The energy of saddle 1 less that of intermediate 1. It's the largest such rise on the way back from the path's end. In RPBE, another of the path's saddles or minima gives a larger value, which is the one given. Intermediate 1 comes before the step's own change is complete, and from the path's end back to it the largest rise is only 0.53 eV in r²SCAN+rVV10.", "eV": {"r²SCAN+rVV10": 0.72, "HSE06-D3(BJ)": 0.71, "rev-vdW-DF2": 0.67, "RPBE": 0.63, "ωB97M-V": 0.82}, "agreement": "The slab's 4 methods with dispersion span 0.15 eV, or 21% of r²SCAN+rVV10's value.", "zero_point_term_to_add_eV": {"r²SCAN+rVV10": -0.12}}, {"quantity": "adsorption energy", "definition": "The energy of the adsorbed complex less that of the reactants apart. It's negative where the gas binds, before it reacts. Only places near the reacting sites were searched.", "eV": {"r²SCAN+rVV10": -2.92, "HSE06-D3(BJ)": -3.1, "rev-vdW-DF2": -2.52, "RPBE": -1.17, "ωB97M-V": -3.02}, "agreement": "The slab's 4 methods with dispersion agree on the sign, and span 0.58 eV, or 20% of r²SCAN+rVV10's value. RPBE, without dispersion, has the same sign as r²SCAN+rVV10.", "zero_point_term_to_add_eV": {"r²SCAN+rVV10": 0.03}}, {"quantity": "reaction energy", "definition": "The energy of the products apart less that of the reactants apart. It's negative where the step releases energy. The surface after was relaxed from this path's end, and may not be in its lowest form.", "eV": {"r²SCAN+rVV10": -1.96, "HSE06-D3(BJ)": -2.11, "rev-vdW-DF2": -1.73, "RPBE": -0.99, "ωB97M-V": -2.05}, "agreement": "The slab's 4 methods with dispersion agree on the sign, and span 0.38 eV, or 19% of r²SCAN+rVV10's value. RPBE, without dispersion, has the same sign as r²SCAN+rVV10.", "zero_point_term_to_add_eV": {"r²SCAN+rVV10": -0.09}}, {"quantity": "reaction energy to the lowest product found", "definition": "The same equation's energy, to the lowest product of a separate search over sites and conformers, which a learned potential proposed and DFT relaxed. No path to that product was calculated. This case's series take this value. Its route or site, before it relaxed: at an OH bonded to two Hf, with that group's own hydrogen. In it O101 is bonded to Al121, Hf95 and Hf99; Al121 is bonded to O101, O105, O116, Cl122 and Cl124.", "eV": {"r²SCAN+rVV10": -2.45, "HSE06-D3(BJ)": -2.61, "rev-vdW-DF2": -2.18, "RPBE": -1.33, "ωB97M-V": -2.55}, "agreement": "The slab's 4 methods with dispersion agree on the sign, and span 0.43 eV, or 18% of r²SCAN+rVV10's value. RPBE, without dispersion, has the same sign as r²SCAN+rVV10."}, {"quantity": "reaction energy before anything leaves", "definition": "The energy of the path's end less that of the reactants apart.", "eV": {"r²SCAN+rVV10": -2.5, "HSE06-D3(BJ)": -2.64, "rev-vdW-DF2": -2.18, "RPBE": -0.9, "ωB97M-V": -2.53}, "agreement": "The slab's 4 methods with dispersion agree on the sign, and span 0.46 eV, or 18% of r²SCAN+rVV10's value. RPBE, without dispersion, has the same sign as r²SCAN+rVV10.", "zero_point_term_to_add_eV": {"r²SCAN+rVV10": -0.04}}, {"quantity": "desorption energy of what leaves", "definition": "The energy of the products apart less that of the path's end. It includes the surface's relaxation afterwards, and no barrier to it was searched for.", "eV": {"r²SCAN+rVV10": 0.55, "HSE06-D3(BJ)": 0.52, "rev-vdW-DF2": 0.46, "RPBE": -0.09, "ωB97M-V": 0.48}, "agreement": "The slab's 4 methods with dispersion agree on the sign, and span 0.09 eV, or 16% of r²SCAN+rVV10's value. RPBE, without dispersion, has the opposite sign to r²SCAN+rVV10.", "zero_point_term_to_add_eV": {"r²SCAN+rVV10": -0.05}}], "rate_constants": {"about": "log₁₀ of rates in s⁻¹ over one saddle at one site, by harmonic transition-state theory. Each takes its method's energies, and r²SCAN+rVV10's quantum vibrations of the atoms that the zero-point terms cover, with those under 50 cm⁻¹ raised to that. The spread is that of the methods with dispersion. It isn't the whole error, since tunnelling, other paths, anharmonic motion and the other atoms' entropy are left out. None is given where a barrier is too low for the theory, or from a molecule that the method binds by under 3kT. They haven't been checked against measurements, and aren't rates of growth or etching.", "tables": [{"of": "From the adsorbed complex over saddle 2. The molecule can desorb instead, so this doesn't rank gases by how readily they react.", "rates": [{"celsius": 100, "log10_per_second": {"r²SCAN+rVV10": 1.3, "HSE06-D3(BJ)": 0.7, "rev-vdW-DF2": 2.5, "RPBE": 2.0, "ωB97M-V": -0.6}, "spread_in_decades": 3.1}, {"celsius": 200, "log10_per_second": {"r²SCAN+rVV10": 3.7, "HSE06-D3(BJ)": 3.2, "rev-vdW-DF2": 4.6, "RPBE": 4.2, "ωB97M-V": 2.2}, "spread_in_decades": 2.4}, {"celsius": 300, "log10_per_second": {"r²SCAN+rVV10": 5.2, "HSE06-D3(BJ)": 4.9, "rev-vdW-DF2": 6.0, "RPBE": 5.7, "ωB97M-V": 4.0}, "spread_in_decades": 2.0}, {"celsius": 400, "log10_per_second": {"r²SCAN+rVV10": 6.3, "HSE06-D3(BJ)": 6.0, "rev-vdW-DF2": 7.0, "RPBE": 6.7, "ωB97M-V": 5.3}, "spread_in_decades": 1.7}]}, {"of": "Backwards from intermediate 1 over saddle 1. In RPBE another saddle or minimum gives a larger rise, so there the step is probably slower. ", "rates": [{"celsius": 100, "log10_per_second": {"r²SCAN+rVV10": 4.8, "HSE06-D3(BJ)": 4.9, "rev-vdW-DF2": 5.5, "RPBE": null, "ωB97M-V": 3.4}, "spread_in_decades": 2.1}, {"celsius": 200, "log10_per_second": {"r²SCAN+rVV10": 6.6, "HSE06-D3(BJ)": 6.6, "rev-vdW-DF2": 7.1, "RPBE": null, "ωB97M-V": 5.5}, "spread_in_decades": 1.6}, {"celsius": 300, "log10_per_second": {"r²SCAN+rVV10": 7.7, "HSE06-D3(BJ)": 7.8, "rev-vdW-DF2": 8.2, "RPBE": null, "ωB97M-V": 6.8}, "spread_in_decades": 1.4}, {"celsius": 400, "log10_per_second": {"r²SCAN+rVV10": 8.5, "HSE06-D3(BJ)": 8.6, "rev-vdW-DF2": 8.9, "RPBE": null, "ωB97M-V": 7.8}, "spread_in_decades": 1.1}]}]}, "states": {"about": "All of these are r²SCAN+rVV10's, unless a key names another method. An atom's number is its place in the cell, and a bonded neighbour is any atom within about 1.3 times the sum of the covalent radii, which at a saddle can be a mere contact. Energies count from the surface before the step, with any arriving gas far away. An imaginary wavenumber is from DFT's curvature along a direction that the optimiser's model gave, so its size is a lower limit. Stiff vibrations are the harmonic ones above 1300 cm⁻¹, of the atoms around the reacting bonds alone. A slab's gap and edges are those of the whole thin slab at its k-points, surface states and underside included, so they aren't the material's own. Where a molecule has no bound empty level, its LUMO is a state of its box. The dipole is the whole cell's, and is positive where its positive end is on top.", "in_order": [{"state": "the surface before the step", "is": "a minimum", "lengths_Å": {"O103–H110": 0.98, "H118–O103": 3.39, "O113–H118": 0.96}, "stiff_vibrations_per_cm": [3487, 3848], "bonded_neighbours_Å": {"O103": "H110 0.98, Hf98 2.15, Hf93 2.18", "H110": "O103 0.98", "O113": "H118 0.96, Hf97 2.13, Hf93 2.20", "H118": "O113 0.96"}, "bader_charges_e": {"O103": -1.33, "H110": 0.62, "O113": -1.29, "H118": 0.6}, "gap_eV": {"r²SCAN+rVV10": 4.83, "HSE06-D3(BJ)": 5.98}, "band_edges_from_the_vacuum_eV": {"r²SCAN+rVV10": {"highest_filled": -7.09, "lowest_empty": -2.26}, "HSE06-D3(BJ)": {"highest_filled": -7.83, "lowest_empty": -1.85}}, "dipole_e_Å": -0.01}, {"state": "the arriving gas", "is": "a molecule of AlCl₃", "lengths_Å": {"Al121–Cl123": 2.07}, "bonded_neighbours_Å": {"Al121": "Cl123 2.07, Cl124 2.07, Cl122 2.07", "Cl123": "Al121 2.07"}, "bader_charges_e": {"Al121": 2.44, "Cl123": -0.81}, "homo_lumo_gap_eV": {"r²SCAN+rVV10": 6.51, "HSE06-D3(BJ)": 7.14}}, {"state": "the adsorbed complex", "is": "a minimum off the path, the lowest that was found with the gas whole, which may lie at another site", "energy_eV": -2.92, "lengths_Å": {"Al121–Cl123": 2.22, "Al121–O106": 1.87, "Al121–O115": 1.95}, "stiff_vibrations_per_cm": [3289, 3741], "bonded_neighbours_Å": {"O106": "Al121 1.87, Hf99 2.00, Hf94 2.07", "O115": "H120 0.96, Al121 1.95, Hf99 2.21, Hf96 2.29", "Al121": "O106 1.87, O115 1.95, O104 2.09, Cl123 2.22, Cl124 2.23, Cl122 2.35", "Cl123": "Al121 2.22"}, "bader_charges_e": {"O106": -1.42, "O115": -1.39, "Al121": 2.54, "Cl123": -0.83, "sum over the atoms from the gas": 0.1}, "gap_eV": {"r²SCAN+rVV10": 3.87, "HSE06-D3(BJ)": 4.87}, "dipole_e_Å": -0.87, "other_bonds_since_the_reactants": "Hf100–Cl122, O104–Al121, O106–Al121 and O115–Al121 formed"}, {"state": "the path's start", "is": "a minimum", "energy_eV": -2.57, "lengths_Å": {"H110–Cl123": 2.25, "Al121–O113": 1.88, "O103–H110": 0.98, "H118–O103": 2.35, "Al121–Cl123": 2.31, "O113–H118": 0.97}, "other_bonds_since_the_reactants": "Hf100–Cl124 and O105–Al121 formed"}, {"state": "saddle 1", "is": "a saddle", "energy_eV": -2.05, "lengths_Å": {"H110–Cl123": 2.49, "Al121–O113": 1.85, "O103–H110": 0.97, "H118–O103": 2.4, "Al121–Cl123": 2.18, "O113–H118": 1.23}, "angles_deg": {"O103–H110–Cl123": 150, "Al121–Cl123–H110": 82, "Cl123–Al121–O113": 101, "H118–O113–Al121": 131}, "imaginary_wavenumber_per_cm": 1258, "stiff_vibrations_per_cm": [1743, 3590], "bonded_neighbours_Å": {"O103": "H110 0.97, Hf98 2.11, Hf93 2.15", "H110": "O103 0.97", "O113": "H118 1.23, Al121 1.85, Hf97 2.17, Hf93 2.21", "H118": "O113 1.23, O108 1.24, Hf97 2.13", "Al121": "O113 1.85, O105 1.90, Cl123 2.18, Cl122 2.20, Cl124 2.34", "Cl123": "Al121 2.18"}, "bader_charges_e": {"O103": -1.3, "H110": 0.6, "O113": -1.45, "H118": 0.63, "Al121": 2.53, "Cl123": -0.83}, "gap_eV": {"r²SCAN+rVV10": 4.08, "HSE06-D3(BJ)": 5.09}, "dipole_e_Å": -0.77, "other_bonds_since_the_reactants": "Hf100–Cl124, O105–Al121 and O108–H118 formed"}, {"state": "intermediate 1", "is": "a minimum", "energy_eV": -2.77, "lengths_Å": {"H110–Cl123": 2.14, "Al121–O113": 1.8, "O103–H110": 0.99, "H118–O103": 1.9, "Al121–Cl123": 2.28, "O113–H118": 2.36}, "stiff_vibrations_per_cm": [3347, 3421], "bonded_neighbours_Å": {"O103": "H110 0.99, Hf98 2.12, Hf93 2.24", "H110": "O103 0.99", "O113": "Al121 1.80, Hf97 2.06, Hf93 2.13", "H118": "O108 0.98", "Al121": "O113 1.80, O105 1.93, Cl122 2.15, Cl123 2.28, Cl124 2.33", "Cl123": "Al121 2.28"}, "bader_charges_e": {"O103": -1.33, "H110": 0.6, "O113": -1.46, "H118": 0.62, "Al121": 2.53, "Cl123": -0.81}, "gap_eV": {"r²SCAN+rVV10": 3.81, "HSE06-D3(BJ)": 4.82}, "dipole_e_Å": -0.8, "other_bonds_since_the_reactants": "Hf100–Cl124, O105–Al121 and O108–H118 formed"}, {"state": "saddle 2", "is": "a saddle", "energy_eV": -1.98, "lengths_Å": {"H110–Cl123": 1.46, "Al121–O113": 1.75, "O103–H110": 1.37, "H118–O103": 0.99, "Al121–Cl123": 3.2, "O113–H118": 2.21}, "angles_deg": {"O103–H110–Cl123": 171, "Al121–Cl123–H110": 74, "Cl123–Al121–O113": 91, "H118–O113–Al121": 120}, "imaginary_wavenumber_per_cm": 240, "stiff_vibrations_per_cm": [3284], "bonded_neighbours_Å": {"O103": "H118 0.99, Hf98 2.19, Hf93 2.34", "H110": "Cl123 1.46", "O113": "Al121 1.75, Hf97 2.11, Hf93 2.14", "H118": "O103 0.99", "Al121": "O113 1.75, O105 1.82, Cl122 2.10, Cl124 2.19", "Cl123": "H110 1.46"}, "bader_charges_e": {"O103": -1.3, "H110": 0.48, "O113": -1.49, "H118": 0.64, "Al121": 2.52, "Cl123": -0.56}, "gap_eV": {"r²SCAN+rVV10": 4.44, "HSE06-D3(BJ)": 5.48}, "dipole_e_Å": -0.58, "other_bonds_since_the_reactants": "Hf100–Cl124 and O105–Al121 formed"}, {"state": "the path's end", "is": "a minimum", "energy_eV": -2.5, "lengths_Å": {"H110–Cl123": 1.32, "Al121–O113": 1.73, "O103–H110": 3.92, "H118–O103": 0.98, "Al121–Cl123": 4.08, "O113–H118": 2.21}, "stiff_vibrations_per_cm": [2368, 3452], "bonded_neighbours_Å": {"O103": "H118 0.98, Hf98 2.15, Hf93 2.15", "H110": "Cl123 1.32", "O113": "Al121 1.73, Hf97 2.09, Hf93 2.21", "H118": "O103 0.98", "Al121": "O113 1.73, O105 1.78, Cl124 2.14, Cl122 2.14", "Cl123": "H110 1.32, Hf99 3.08"}, "bader_charges_e": {"O103": -1.33, "H110": 0.37, "O113": -1.5, "H118": 0.62, "Al121": 2.53, "Cl123": -0.4}, "gap_eV": {"r²SCAN+rVV10": 4.78, "HSE06-D3(BJ)": 5.93}, "dipole_e_Å": -0.27, "other_bonds_since_the_reactants": "Hf99–Cl123, Hf100–Cl124 and O105–Al121 formed"}, {"state": "the surface after the step", "is": "a minimum", "lengths_Å": {"Al121–O113": 1.74, "H118–O103": 0.98, "O113–H118": 2.21}, "stiff_vibrations_per_cm": [3476], "bonded_neighbours_Å": {"O103": "H118 0.98, Hf98 2.14, Hf93 2.15", "O113": "Al121 1.74, Hf97 2.10, Hf93 2.19", "H118": "O103 0.98", "Al121": "O113 1.74, O105 1.79, Cl122 2.10, Cl124 2.16"}, "bader_charges_e": {"O103": -1.33, "O113": -1.5, "H118": 0.62, "Al121": 2.52}, "gap_eV": {"r²SCAN+rVV10": 4.76, "HSE06-D3(BJ)": 5.91}, "band_edges_from_the_vacuum_eV": {"r²SCAN+rVV10": {"highest_filled": -7.72, "lowest_empty": -2.97}, "HSE06-D3(BJ)": {"highest_filled": -8.49, "lowest_empty": -2.57}}, "dipole_e_Å": -0.41, "other_bonds_since_the_reactants": "Hf100–Cl124 and O105–Al121 formed"}, {"state": "the leaving gas", "is": "a molecule of HCl", "lengths_Å": {"H110–Cl123": 1.28}, "stiff_vibrations_per_cm": [2973], "bonded_neighbours_Å": {"H110": "Cl123 1.28", "Cl123": "H110 1.28"}, "bader_charges_e": {"H110": 0.29, "Cl123": -0.29}, "homo_lumo_gap_eV": {"r²SCAN+rVV10": 7.77, "HSE06-D3(BJ)": 8.29}}]}, "structures": {"about": "Positions in Å of the reacting groups and the atoms that hold them, with the vacuum along +z. The slab is periodic in its plane, so two bonded atoms may be printed a cell apart. The minima and saddles are r²SCAN+rVV10's.", "the path's start": "Hf93 6.66 7.99 15.45; Hf97 8.88 10.60 15.78; Hf98 3.71 10.59 15.80; Hf99 3.75 5.40 15.82; Hf100 8.88 5.42 15.90; O103 5.40 9.45 16.39; O105 7.53 6.67 16.73; O108 7.62 11.70 16.75; H110 5.26 9.03 17.26; O113 7.84 9.08 17.18; H118 7.37 9.81 17.63; Al121 7.81 7.57 18.31; Cl122 8.18 8.63 20.14; Cl123 5.54 7.27 18.63; Cl124 9.70 6.29 18.37", "saddle 1": "Hf93 6.68 8.05 15.46; Hf97 8.92 10.57 15.71; Hf98 3.67 10.58 15.83; Hf99 3.76 5.40 15.79; Hf100 8.86 5.45 15.93; O103 5.31 9.39 16.44; O105 7.56 6.79 16.78; O108 7.51 11.58 16.77; H110 5.45 9.24 17.39; O113 7.74 9.25 16.98; H118 7.36 10.41 17.15; Al121 8.12 7.92 18.20; Cl122 9.40 9.27 19.37; Cl123 6.21 7.77 19.26; Cl124 9.69 6.20 18.38", "saddle 2": "Hf93 6.77 7.95 15.43; Hf97 8.81 10.55 15.80; Hf98 3.69 10.59 15.80; Hf99 3.75 5.41 15.81; Hf100 8.88 5.39 15.90; O103 5.48 9.57 16.54; O105 7.44 6.52 16.85; O108 7.44 11.61 16.73; H110 5.23 8.67 17.54; O113 7.99 8.94 16.89; H118 6.17 10.20 16.86; Al121 8.14 7.66 18.08; Cl122 7.81 8.33 20.04; Cl123 4.96 7.55 18.44; Cl124 9.95 6.45 18.27", "the path's end": "Hf93 6.72 8.01 15.45; Hf97 8.84 10.56 15.80; Hf98 3.74 10.57 15.79; Hf99 3.75 5.41 15.82; Hf100 8.85 5.40 15.85; O103 5.57 9.59 16.34; O105 7.41 6.55 16.84; O108 7.51 11.66 16.73; H110 5.48 6.84 19.13; O113 8.04 8.98 16.93; H118 6.20 10.21 16.77; Al121 8.14 7.65 18.03; Cl122 7.03 7.95 19.84; Cl123 4.34 6.32 18.70; Cl124 9.98 6.64 18.44"}, "run_times": ["search for the step's paths with the learned potential PET-MAD and D3(BJ) (124 atoms): 6,272 s on 16 vCPUs (Intel Xeon).", "first guesses at the step's saddles with the learned potential PET-MAD and D3(BJ) (124 atoms): 515 s on 16 vCPUs (AMD EPYC).", "searches for saddles and their ends with a learned potential, and not DFT, 3 runs (124 atoms): 38 to 217 s each on one shared H100.", "turning groups about their bonds, with no energies: 3 s on 4 vCPUs (AMD EPYC).", "relaxations with a learned potential, and not DFT, 2 runs (122 to 124 atoms): 35 to 37 s each on one shared H100.", "checks of the proposed structures with the learned potential PET-MAD and D3(BJ), 2 runs (124 atoms): 36 to 1,592 s each on 8 vCPUs (AMD EPYC).", "r²SCAN+rVV10 relaxation in our DFT code, with the learned potential PET-MAD choosing the steps, 11 runs (120 to 124 atoms): 36 to 171 s each on 16 vCPUs (AMD EPYC, Intel Xeon).", "r²SCAN+rVV10 single point in our DFT code, with a search for lower electronic states, 16 runs (120 to 124 atoms): 94 to 363 s each on 16 vCPUs (AMD EPYC, Intel Xeon, Intel Xeon 6975P-C).", "r²SCAN+rVV10 relaxation of a molecule in our DFT code, with the learned potential PET-MAD choosing the steps, 2 runs (2 to 4 atoms): 16 to 34 s each on 8 vCPUs (AMD EPYC, Intel Xeon).", "r²SCAN+rVV10 single point of a molecule in our DFT code, with a search for lower electronic states, 2 runs (2 to 4 atoms): 17 to 22 s each on 8 vCPUs (AMD EPYC, AMD EPYC 9755).", "r²SCAN+rVV10 search for saddles and their ends in our DFT code, with the learned potential PET-MAD choosing the steps, 3 runs (124 atoms): 1,146 to 1,420 s each on 16 vCPUs (AMD EPYC, Intel Xeon).", "search for the lowest product with the learned potential PET-MAD and D3(BJ) (124 atoms): 528 s on 16 vCPUs (AMD EPYC).", "rev-vdW-DF2 single point in our DFT code, with a search for lower electronic states, 3 runs (120 to 124 atoms): 36 to 89 s each on 16 vCPUs (AMD EPYC).", "RPBE single point in our DFT code, with a search for lower electronic states, 3 runs (120 to 124 atoms): 29 to 120 s each on 16 vCPUs (AMD EPYC, Intel Xeon).", "HSE06-D3(BJ) single point in our DFT code, with a search for lower electronic states (122 atoms): 802 s on 16 vCPUs (Intel Xeon).", "ωB97M-V single point in our DFT code, with a search for lower electronic states (122 atoms): 2,934 s on 16 vCPUs (Intel Xeon).", "rev-vdW-DF2 single point of a molecule in our DFT code, with a search for lower electronic states, 2 runs (2 to 4 atoms): 15 to 45 s each on 8 vCPUs (AMD EPYC, Intel Xeon).", "RPBE single point of a molecule in our DFT code, with a search for lower electronic states, 2 runs (2 to 4 atoms): 6 to 9 s each on 8 vCPUs (AMD EPYC, AMD EPYC 9755).", "HSE06-D3(BJ) single point of a molecule in our DFT code, with a search for lower electronic states, 2 runs (2 to 4 atoms): 15 to 33 s each on 8 vCPUs (AMD EPYC, Intel Xeon).", "ωB97M-V single point of a molecule in our DFT code, with a search for lower electronic states, 2 runs (2 to 4 atoms): 33 to 46 s each on 8 vCPUs (AMD EPYC, AMD EPYC 9755).", "HSE06-D3(BJ) single point in our DFT code, with a search for lower electronic states (120 atoms): 23 s on one H200.", "ωB97M-V single point in our DFT code, with a search for lower electronic states (120 atoms): 43 s on one H200.", "rev-vdW-DF2 single points on 5 structures in our DFT code, with a search for lower electronic states (124 atoms): 322 s on 16 vCPUs (Intel Xeon).", "RPBE single points on 5 structures in our DFT code, with a search for lower electronic states (124 atoms): 240 s on 16 vCPUs (Intel Xeon 6975P-C).", "HSE06-D3(BJ) single points on 5 structures in our DFT code, with a search for lower electronic states (124 atoms): 2,830 s on 16 vCPUs (AMD EPYC).", "ωB97M-V single points on 5 structures in our DFT code, with a search for lower electronic states (124 atoms): 10,578 s on 16 vCPUs (Intel Xeon).", "r²SCAN+rVV10 force constants by finite differences in our DFT code, 7 runs (120 to 124 atoms): 515 to 2,080 s each on 16 vCPUs (AMD EPYC, Intel Xeon).", "r²SCAN+rVV10 force constants by finite differences in our DFT code, 2 runs (2 to 4 atoms): 31 to 61 s each on 8 vCPUs (AMD EPYC, AMD EPYC 9755).", "HSE06-D3(BJ) single point in our DFT code, with a search for lower electronic states (124 atoms): 23 s on one H100.", "ωB97M-V single point in our DFT code, with a search for lower electronic states (124 atoms): 44 s on one H100."]}